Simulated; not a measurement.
{"formula": "ZnN4H8Cl2", "space_group": "C2/m", "property": "lattice thermal conductivity", "of": {"temperature_K": 300}, "method": {"name": "the phonons' Boltzmann equation with three-phonon, four-phonon and isotope scattering, and wave-like tunnelling between branches, on forces from r²SCAN+rVV10", "program": "The DFT code, phono3py 4.13 and FourPhonon 1.3, with our own scripts for the force constants", "known_error": "In our tests near 300 K, some in PBEsol, crystals that were too anharmonic for this method or had imaginary modes came out at 0.3 to 4 times the measured value."}, "notes": ["Wavevectors q are in the reciprocal axes of the conventional cell.", "The remaining notes are on the crystal's structure and ground state.", "The gap in r²SCAN+rVV10 is typically 20 to 30% too narrow, by our tests."], "caution": "Some of these results are doubtful; see the notes after them.", "values": {"conductivity_W_per_m_K": null}, "structure": {"cell": {"a": 8.854, "b": 7.881, "c": 4.111, "beta": 106.53}, "sites": [["Zn", "2a", 0, 0, 0], ["N", "8j", 0.0509, 0.1901, 0.3911], ["H", "8j", 0.0525, 0.3086, 0.2909], ["H", "8j", 0.161, 0.1644, 0.5457], ["Cl", "4i", 0.2913, 0, 0.0316]], "relaxed_in": "r²SCAN+rVV10", "starting_structure": "a measured one from the Crystallography Open Database"}, "ground_state": {"method": "r²SCAN+rVV10", "program": "dft", "energy_above_hull_meV_per_atom": 150, "magnetic_order": "none"}, "notes_on_the_results": {"notes": ["The conductivity isn't settled, since the calculation gives its phonons a mean width of 16.1% of their frequencies, counting none as over 100%, which is too wide for the method, whose limit is 8%. That width may be the method's error, since the crystal has stiff bonds, with phonons up to 3461 cm⁻¹, and where such bonds swing, as in a molecular ion, this method can overstate four-phonon scattering. Without four-phonon scattering, whose calculated rates are unsure once they are so high, the mean width would be 6.0%. The fitted force constants give no imaginary phonon.", "Much of the heat would pass by tunnelling between modes, which this method overestimates in a crystal of weakly bound layers, chains or molecules. The solution itself came to 1.56 W/(m K), as a mean over directions. That and the figures below may be far off, and count as no values. In our tests, crystals that were too anharmonic mostly came out at 0.4 to 0.9 times their measured conductivities, but CuI at 4 times. The force constants were fitted to the forces in 92 randomly displaced supercells, with Born charges found by perturbation theory with r²SCAN.", "By direction, the solution came to 1.40 W/(m K) along a, 1.34 along b and 1.93 along c. The lowest isn't settled, since much of it is tunnelling between modes, which this method overestimates across weakly bound layers or chains. The middle principal value, 1.39, may be too high, since 41% of it is tunnelling between modes, which this method overestimates across weakly bound chains or molecules.", "The heat capacity is 2.06 MJ/(m³ K). In displacements as large as classical thermal motion's, the cubic forces are 15% of the harmonic ones. The strongest bonds set that figure, which says little of a loosely held atom. Over all the modes, most of which carry little heat, the phonons' widths are on average 16.1% of their frequencies, and would be 6.0% without four-phonon scattering. Four-phonon collisions make 27% of the scattering of those that carry the heat.", "Half of the heat is carried by phonons below 52 cm⁻¹, and nine tenths below 161, in a spectrum that reaches 3461 and whose widest gap runs from 1673 to 3362. Half is carried by free paths of over 12 nm, in modes that hold 0.69% of the heat capacity. Half is carried by phonons that are faster than 2.7 km/s, and half by those that live longer than 3.9 ps. These medians follow whichever modes still carry the heat, so more scattering can raise them.", "By frequency, 47% of the heat is carried below 50 cm⁻¹, and from there, in steps of 25 cm⁻¹, the shares are 33, 4, 3, 3, 2, 2 and 2%, with 5% above 225. By branch, counted from the lowest at each wavevector, the first 6 carry 22, 32, 30, 1, 2 and 2%, and the other 39 together 12%.", "These are the 8 modes with the largest shares of the heat on this mesh of 550 wavevectors, each with its number of equivalent wavevectors, its frequency, speed and lifetime, and their joint share: branch 3 at q = (1/5, 0, −1/11), ×2, 52 cm⁻¹, 5.5 km/s, 8.7 ps, 4.8%; branch 3 at q = (0, 1/5, 0), ×2, 37 cm⁻¹, 4.1 km/s, 13 ps, 4.7%; branch 3 at q = (0, 0, 1/11), ×2, 45 cm⁻¹, 5.7 km/s, 5.7 ps, 3.4%; branch 3 at q = (1/5, 1/5, −1/11), ×4, 57 cm⁻¹, 4.5 km/s, 5.1 ps, 3.4%; branch 2 at q = (0, 1/5, 1/11), ×4, 36 cm⁻¹, 3.0 km/s, 9.1 ps, 2.7%; branch 3 at q = (1/5, 1/5, 0), ×4, 52 cm⁻¹, 4.0 km/s, 4.0 ps, 2.3%; branch 3 at q = (1/5, 0, 0), ×2, 36 cm⁻¹, 4.4 km/s, 6.1 ps, 2.2%; branch 3 at q = (0, 1/5, 1/11), ×4, 52 cm⁻¹, 4.5 km/s, 3.1 ps, 2.1%. The modes nearest Γ also stand for the longer waves that the mesh misses, so their shares, and those of the lowest frequencies, depend on the mesh. The four-phonon rates are sampled at random, so the lifetime and share of a mode that is scattered mostly that way can be far off.", "It would be 34% higher without four-phonon scattering, the same with one isotope of each element, and the same by relaxation times. Tunnelling between modes gives 35% of it, or 0.54 W/(m K), which is left out of the shares of the heat above. Our own correction for the longest sound waves, which phono3py's mesh samples poorly, gives 12% of the conductivity. In grains of 100 nm, whose walls scatter every phonon, it is 1.39 W/(m K), or 89% as much. That includes 0.54 W/(m K) of tunnelling, which was calculated again with the walls' scattering added to the modes' widths. Of the heat in those grains, tunnelling aside, half is carried below 52 cm⁻¹ and nine tenths below 187, and the lowest three branches carry 80%. Tunnelling isn't calculated again for the mean values without four-phonon scattering and with one isotope of each element, but is held at 0.54 W/(m K).", "By the fitted force constants, the lowest optical mode at Γ is 90 cm⁻¹, with 58% of its kinetic energy on Cl, 32% on N and 10% on H; and the lowest mode of the waves that double the cell, at q = (1/2, 1/2, 0), is 43 cm⁻¹, with 45% of its kinetic energy on Zn, 26% on N and 25% on Cl. A mode can be low because its atoms are heavy, so these shares needn't show which atom is held most loosely.", "At 300 K its phonons are strongly damped. Heat then also shifts their frequencies, which is left out, and can change the value by a third or more. The widths and the four-phonon share may be too high, and the conductivity too low, since the crystal has stiff bonds, with phonons up to 3461 cm⁻¹, and where such bonds swing, as in a molecular ion, this method can overstate four-phonon scattering. Hydrogen's zero-point motion is large, and its effect on the force constants is left out. In our test, r²SCAN gave LiH 1.5 times its measured conductivity, and NaH 3 times a pressed pellet's.", "A separate calculation of its harmonic spectrum, by frozen waves, found no imaginary mode at its own wavevectors."]}, "run_times": {"this_property": ["Drawing of randomly displaced supercells: 2 s on 4 vCPUs (Intel Xeon).", "r²SCAN+rVV10 single point, 92 runs: from 4 s (45 atoms, 2×2×2 k-mesh) to 54 s (75 atoms, 2×2×2 k-mesh) on 4 vCPUs, summing to 20 min.", "r²SCAN+rVV10 single point, 4 runs: from 5 s to 7 s (both of those: 75 atoms, 4 k-points) on 16 vCPUs (AMD EPYC), summing to 26 s.", "r²SCAN DFPT permittivity and Born charges with their ground state (15 atoms, 75 k-points, further k-points of its own for the field's response): 18 s on 4 vCPUs (Intel Xeon Platinum 8259CL).", "phono3py and FourPhonon, phonon Boltzmann transport with three-phonon scattering and randomly sampled four-phonon processes, after a fit of force constants to given forces (15 atoms, 550 three-phonon q-points): 7.0 min on 16 vCPUs (AMD EPYC).", "Together these used 3.3 vCPU-hours."]}}